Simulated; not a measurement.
{"property": "formation energy and charge levels of a defect in a 2D semiconductor or insulator", "host": "monolayer WSSe (Janus 2H)", "formula": "WSSe", "defect": "Y on a site of W", "symbol": "Y_W", "series": ["Atoms on a site of W, in monolayer WSSe, with what is put in changing", "Monolayers with Y on the site of a cation, with the host changing"], "method": "Plane-wave PAW DFT in our DFT code, on a free-standing monolayer that repeats only in its plane, with no symmetry and no vibrations. r²SCAN+rVV10 made 69 rough relaxations in a cell of 48 sites at one k-point, from different sites, remade bonds, random moves and net spins, and from the lowest neutral shapes among 120 relaxations in a learned potential. The search had no starts from the learned potential PET-MAD. In 3,051 other cases its starts gave a neutral form over 0.1 eV (4% of a typical gap) below the other first starts' in 1.0%, and such a form of another defect in 2.4%. That test covered only neutral states. r²SCAN+rVV10 relaxed the lowest few at each charge in the main cell of 108 sites at Γ, and HSE06, which has no dispersion here, relaxed the lowest few of those, and each charge's shape at the next. r²SCAN+rVV10 also tried HSE06's lowest. rev-vdW-DF2 relaxed only r²SCAN+rVV10's lowest, or failing that HSE06's. Each of these three functionals has its own lattice, which is held. Forces were brought under 0.025 eV/Å. The charges from −2 to +2 were tried. The screened hybrid is a single point on HSE06's structure. It is r²SCAN with a share of exact exchange that follows the sheet's calculated screening, from 7% at short range to 100% at long range. Spin–orbit coupling is only in the values that name it, which are single points with any moment along the normal. Each listed charge's lowest state in the main cell was tested by our DFT code's search for lower electronic states. A charged cell is corrected to a lone defect by our own form of the dielectric-slab correction (after Komsa and others, Phys. Rev. X 4, 031044), with r²SCAN+rVV10's static polarisabilities and the far atoms' potentials.", "lab_check_and_known_error": "This kind missed its lab check for levels, sites and ionisation energies, and passed it for the type of doping. The levels were measured by tunnelling in Mo and W dichalcogenides on substrates, while these sheets are free, and are themselves uncertain by 0.1 to 0.35 eV. With spin–orbit shifts added, HSE06's one-electron levels missed 21 measured depths by 0.30 eV on average (14% of the gap, against a mark of 10%), mostly by being shallower, and ordered 87% of clearly different pairs rightly. Its charge transition levels missed 12 by 0.29 eV (15%), the screened hybrid's by 0.27 (14%), and both ordered only 55% rightly. HSE06 had the measured type of doping in 24 of 26 cases, and the site, shape or spin in 10 of 14, some of them measured on thicker crystals, and two hosts' ionisation energies missed by 3% on average. Before doubtful measurements were set aside those were 25 of 29, 10 of 15 and, for three hosts, 6%. No formation energy was checked against a measurement. In r²SCAN+rVV10, and mostly in Mo and W dichalcogenides, a cell about twice as large moved formation energies and levels by 0.02 eV on average (under 1% of the mean energy or gap), though a shallow carrier's can move by 0.2. In that functional VASP repeated 49 formation energies to 0.02 eV on average (0.7% of their mean size), and 99 levels to under 0.01 eV (0.3% of the gap). In 59 cases from across this kind, a search with three times the starts found an HSE06 state that was over 0.1 eV lower (4% of a typical gap) at 10 of 195 charges, by up to 0.85 eV, though at none in a Mo or W dichalcogenide.", "definitions": "A defect counts as named while its guests stay near their sites and no other atom leaves its own by most of a bond. Other defects of the same atoms, such as swaps, weren't searched in full. Charge transition levels are thermodynamic, between the lowest shapes and spins found at each charge, and include the weakly screened energy of charging a sheet in vacuum. Of the band gaps, only the screened hybrid's and G₀W₀'s have that energy too, so a level just beyond another method's edge (a negative depth) can be inside a free sheet's gap. The screened hybrid's depths can be a few tenths of an eV too large, as its gap is mostly wider than G₀W₀'s and lacks spin–orbit coupling. A substrate or a dielectric would narrow the gap, and make donors and acceptors shallower. A carrier spreads over the cell if its mean weight on the outer half of the atoms is over 60% of that on all. A charge that is only such a carrier isn't counted, and a method that doesn't hold a charge has no value for its levels. A defect that is positive at mid-gap acts as a donor, and one that is negative as an acceptor, while a neutral one may still be a deep trap. There two charges are given where a level lies within 0.1 eV, and a neutral defect's spread carrier counts as given up. The screening length is 2π times the in-plane polarisability. One-electron levels are Kohn–Sham eigenvalues above that method's valence band, aligned by the far atoms with no charge correction. They're among the ten bands on either side of the last filled one, less those that spread over the cell. Without spin or spin–orbit coupling each holds two electrons. HSE06's solid reservoirs have r²SCAN+rVV10's cells, which are scaled to its own minimum unless they hold layers, chains or molecules. In a limit that is rich in one of the host's elements, the monolayer sets the other's, and no further compound is considered. A method in which the monolayer is unstable against its elements has no such limits. Heights count from the bent sheet, and nearest atoms are in Å from the defect's middle, with z along the normal. Moments are Hirshfeld's. A small v is a vacancy.", "notes": ["Y_W(+1) is counted, in r²SCAN+rVV10 and the runs that start from it, with a net spin of 2 μB (but nearer 0 with spin–orbit coupling, where it's free).", "Y_W(+1) has another spin within 0.05 eV in HSE06, so its spin is undecided.", "Y_W(+1) has opposed moments in HSE06, which favours them, so it may be a broken-symmetry stand-in for the true spin state. Its largest moment is 0.3 μB there, and 0.2 in r²SCAN+rVV10.", "Y_W(-1) has opposed moments in HSE06, which favours them, so it may be a broken-symmetry stand-in for the true spin state. Its largest moment is 0.3 μB there, and 0.2 in r²SCAN+rVV10.", "In r²SCAN+rVV10 the level to the charge +2 lies well inside the valence band, and isn't listed.", "The charge -3 wasn't tried, and may be stable too."], "host_values": {"vacuum": "Energies count from the mean of the two faces' vacuum levels. In HSE06 that of the S face, at positive z, lies 0.74 eV above the Se face's.", "lattice_constants_Å": {"HSE06": [3.222], "r²SCAN+rVV10": [3.234], "rev-vdW-DF2": [3.238]}, "bonds_in_HSE06_Å": {"W–S": [2.41], "W–Se": [2.52]}, "band_gap_eV": {"HSE06": 2.24, "screened hybrid": 2.76, "r²SCAN+rVV10": 1.85, "rev-vdW-DF2": 1.74, "r²SCAN+rVV10 with spin–orbit coupling": 1.58, "G₀W₀ from r²SCAN, on HSE06's structure": 2.54}, "valence_band_from_the_vacuum_eV": {"HSE06": -5.82, "screened hybrid": -6.12, "r²SCAN+rVV10": -5.67, "rev-vdW-DF2": -5.64, "r²SCAN+rVV10 with spin–orbit coupling": -5.43}, "static_screening_length_in_r²SCAN+rVV10_Å": 41.2, "formation_energy_eV_per_formula_unit": {"HSE06": -2.31, "r²SCAN+rVV10": -2.05, "rev-vdW-DF2": -1.95}}, "formation_energy_when_neutral_eV": {"from hcp Y and bcc W": {"HSE06": 0.43, "r²SCAN+rVV10": 0.02, "rev-vdW-DF2": 0.22}}, "charge_with_the_Fermi_level_at_mid_gap": {"HSE06": "-1", "screened hybrid": "-1", "r²SCAN+rVV10": "-1", "rev-vdW-DF2": "-1"}, "charges_stable_within_the_gap": {"HSE06": [0, -1, -2], "screened hybrid": [1, 0, -1, -2]}, "charge_transition_levels": [{"transition": "(+1/0)", "caution": "Some of these results are doubtful; see the notes after them.", "from_the_vacuum_eV": {"HSE06": -5.83, "screened hybrid": -5.84, "r²SCAN+rVV10": -5.78, "rev-vdW-DF2": -5.78, "r²SCAN+rVV10 with spin–orbit coupling": -5.64}, "above_the_valence_band_eV": {"HSE06": -0.02, "screened hybrid": 0.27, "r²SCAN+rVV10": -0.11, "rev-vdW-DF2": -0.14, "r²SCAN+rVV10 with spin–orbit coupling": -0.21}, "below_the_conduction_band_eV": {"HSE06": 2.25, "screened hybrid": 2.49, "r²SCAN+rVV10": 1.96, "rev-vdW-DF2": 1.88, "r²SCAN+rVV10 with spin–orbit coupling": 1.79}, "notes_on_the_results": {"caution": ["At the charge +1, r²SCAN+rVV10 has another shape or spin than HSE06, and rev-vdW-DF2 starts from that."]}}, {"transition": "(0/-1)", "from_the_vacuum_eV": {"HSE06": -4.83, "screened hybrid": -4.85, "r²SCAN+rVV10": -4.87, "rev-vdW-DF2": -4.97, "r²SCAN+rVV10 with spin–orbit coupling": -4.81}, "above_the_valence_band_eV": {"HSE06": 0.99, "screened hybrid": 1.26, "r²SCAN+rVV10": 0.79, "rev-vdW-DF2": 0.67, "r²SCAN+rVV10 with spin–orbit coupling": 0.61}, "below_the_conduction_band_eV": {"HSE06": 1.25, "screened hybrid": 1.5, "r²SCAN+rVV10": 1.06, "rev-vdW-DF2": 1.08, "r²SCAN+rVV10 with spin–orbit coupling": 0.96}}, {"transition": "(-1/-2)", "from_the_vacuum_eV": {"HSE06": -3.84, "screened hybrid": -3.86, "r²SCAN+rVV10": -3.84, "rev-vdW-DF2": -3.87, "r²SCAN+rVV10 with spin–orbit coupling": -3.82}, "above_the_valence_band_eV": {"HSE06": 1.97, "screened hybrid": 2.25, "r²SCAN+rVV10": 1.82, "rev-vdW-DF2": 1.77, "r²SCAN+rVV10 with spin–orbit coupling": 1.6}, "below_the_conduction_band_eV": {"HSE06": 0.26, "screened hybrid": 0.51, "r²SCAN+rVV10": 0.03, "rev-vdW-DF2": -0.03, "r²SCAN+rVV10 with spin–orbit coupling": -0.02}}], "agreement_of_the_methods": "HSE06, r²SCAN+rVV10 and rev-vdW-DF2 agree on the sign of the formation energy from the elements, and span 0.41 eV, or 95% of the largest. HSE06, screened hybrid, r²SCAN+rVV10 and rev-vdW-DF2 agree on its charge at mid-gap. From the vacuum, the 4 functionals' (+1/0) levels span 0.06 eV, or 3% of HSE06's gap. From the vacuum, the 4 functionals' (0/-1) levels span 0.14 eV, or 6% of HSE06's gap. From the vacuum, the 4 functionals' (-1/-2) levels span 0.03 eV, or 1% of HSE06's gap.", "states": [{"charge": 1, "method": "HSE06", "net_spin_μB": 0, "structure": "One Y lies 0.34 Å along the normal from a site of W, with 3 S at 2.56 and 2.59 (×2) Å, 3 Se at 2.77 and 2.79 (×2) Å and 6 W at 3.36 (×2), 3.38 (×2) and 3.42 (×2) Å.", "largest_moments_μB": ["W 0.31", "W -0.31", "W -0.24", "W 0.24"], "Bader_charges_e": ["Y +1.79"], "one_electron_levels_in_the_gap_eV": {"HSE06": ["0.57: up, empty, 60% on W, 18% on S, 17% on Se, 6% on Y", "0.93: up, empty, 54% on W, 24% on S, 14% on Se, 7% on Y", "1.99: up, empty, 69% on W, 16% on Se, 14% on S", "0.57: down, empty, 60% on W, 18% on S, 17% on Se, 6% on Y", "0.93: down, empty, 54% on W, 24% on S, 14% on Se, 7% on Y", "1.99: down, empty, 69% on W, 16% on Se, 14% on S"], "r²SCAN+rVV10 with spin–orbit coupling": ["0.18 (×2): empty", "0.38 (×2): empty", "1.46 (×2): empty"]}, "charge_correction_eV": 0.73, "nearest_atoms": ["Y 0.00 0.00 0.55", "Se 1.67 -0.97 -1.43", "Se -1.73 -0.98 -1.41", "Se -0.02 1.98 -1.42", "S 1.92 -1.11 1.84", "S -0.02 2.25 1.83", "S -1.96 -1.10 1.83", "W 3.34 -0.04 0.21", "W 1.71 -2.87 0.21", "W 1.63 2.95 0.22", "W -1.74 -2.89 0.22", "W -1.62 2.99 0.21", "W -3.40 -0.09 0.21", "S -3.22 1.86 1.67"], "next_states_found": [{"higher_by_eV": {"HSE06": 0.0}, "net_spin_μB": 2, "structure": "One Y lies 0.34 Å along the normal from a site of W, with 3 S at 2.58 Å, 3 Se at 2.79 Å and 6 W at 3.38 (×4) and 3.40 (×2) Å."}]}, {"charge": 0, "method": "HSE06", "net_spin_μB": 1, "structure": "One Y lies 0.27 Å along the normal from a site of W, with 3 S at 2.59 Å, 3 Se at 2.76 Å and 6 W at 3.36 Å.", "largest_moments_μB": ["W 0.32", "W 0.31", "W 0.29", "W 0.29", "W -0.28", "W -0.28", "Y 0.08"], "Bader_charges_e": ["Y +1.77"], "one_electron_levels_in_the_gap_eV": {"HSE06": ["0.09: up, filled, 65% on W, 18% on Se, 14% on S", "0.16: up, filled, 60% on W, 19% on S, 16% on Se, 5% on Y", "0.97: up, empty, 55% on W, 23% on S, 14% on Se, 7% on Y", "2.01: up, empty, 69% on W, 16% on Se, 14% on S", "0.12: down, filled, 63% on W, 17% on Se, 16% on S", "0.85: down, empty, 61% on W, 16% on S, 16% on Se, 7% on Y", "1.15: down, empty, 53% on W, 24% on S, 15% on Se, 8% on Y"], "r²SCAN+rVV10 with spin–orbit coupling": ["0.11: filled", "0.31: empty", "0.40: empty", "0.53: empty", "1.47: empty"]}, "nearest_atoms": ["Y 0.00 0.00 0.45", "Se -0.01 1.98 -1.47", "Se -1.72 -0.98 -1.47", "Se 1.71 -0.99 -1.48", "S 1.90 -1.10 1.81", "S -0.02 2.20 1.81", "S -1.92 -1.09 1.81", "W -1.65 2.93 0.20", "W -3.36 -0.04 0.20", "W 1.61 2.94 0.19", "W -1.74 -2.86 0.19", "W 1.72 -2.88 0.19", "W 3.35 -0.05 0.19"], "next_states_found": [{"higher_by_eV": {"HSE06": 0.05}, "net_spin_μB": 3, "structure": "One Y lies 0.26 Å along the normal from a site of W, with 3 S at 2.59 Å, 3 Se at 2.76 Å and 6 W at 3.37 Å."}]}, {"charge": -1, "method": "HSE06", "net_spin_μB": 0, "structure": "One Y lies 0.21 Å along the normal from a site of W, with 3 S at 2.58 (×2) and 2.60 Å, 3 Se at 2.74 Å and 6 W at 3.33 (×2) and 3.35 (×4) Å.", "largest_moments_μB": ["W -0.30", "W 0.30", "W -0.19", "W 0.18", "W 0.10", "W -0.10"], "Bader_charges_e": ["Y +1.75"], "one_electron_levels_in_the_gap_eV": {"HSE06": ["0.26: up, filled, 61% on W, 18% on Se, 16% on S, 5% on Y", "0.41: up, filled, 61% on W, 17% on S, 16% on Se, 6% on Y", "1.12: up, empty, 53% on W, 24% on S, 15% on Se, 8% on Y", "0.26: down, filled, 61% on W, 18% on Se, 16% on S, 5% on Y", "0.41: down, filled, 61% on W, 17% on S, 16% on Se, 6% on Y", "1.12: down, empty, 53% on W, 25% on S, 15% on Se, 8% on Y"], "r²SCAN+rVV10 with spin–orbit coupling": ["0.25 (×2): filled", "0.54 (×2): empty"]}, "charge_correction_eV": 0.77, "nearest_atoms": ["Y 0.00 0.00 0.37", "Se 1.73 -0.99 -1.52", "Se -1.73 -0.99 -1.52", "Se 0.00 2.01 -1.51", "S 1.89 -1.08 1.77", "S -1.89 -1.08 1.77", "S 0.00 2.19 1.77", "W -1.68 -2.86 0.17", "W 1.68 -2.86 0.17", "W -3.34 -0.05 0.17", "W 3.34 -0.05 0.17", "W -1.63 2.94 0.18", "W 1.62 2.94 0.18"], "next_states_found": [{"higher_by_eV": {"HSE06": 0.08}, "net_spin_μB": 2, "structure": "One Y lies 0.21 Å along the normal from a site of W, with 3 S at 2.59 (×2) and 2.61 Å, 3 Se at 2.74 Å and 6 W at 3.32 (×2), 3.34 (×2) and 3.37 (×2) Å."}]}, {"charge": -2, "method": "HSE06", "net_spin_μB": 1, "structure": "One Y lies 0.16 Å along the normal from a site of W, with 3 S at 2.60 Å, 3 Se at 2.73 Å and 6 W at 3.33 (×4) and 3.34 (×2) Å.", "largest_moments_μB": ["W 0.13", "W 0.13", "W 0.11", "W 0.10", "Y 0.08", "W 0.08", "W 0.08"], "Bader_charges_e": ["Y +1.73"], "one_electron_levels_in_the_gap_eV": {"HSE06": ["0.41 (×2): up, filled, 61% on W, 18% on Se, 15% on S, 5% on Y", "0.70: up, filled, 50% on W, 27% on S, 15% on Se, 8% on Y", "0.62 (×2): down, filled, 60% on W, 17% on Se, 16% on S, 7% on Y", "1.25: down, empty, 50% on W, 28% on S, 15% on Se, 7% on Y"], "r²SCAN+rVV10 with spin–orbit coupling": ["0.08: filled", "0.26: filled", "0.34: filled", "0.47: filled", "0.51: filled", "0.75: empty"]}, "charge_correction_eV": 3.09, "nearest_atoms": ["Y 0.00 0.00 0.30", "Se -0.01 2.00 -1.56", "Se -1.74 -1.00 -1.56", "Se 1.72 -1.00 -1.56", "S 1.86 -1.07 1.75", "S -1.87 -1.07 1.75", "S -0.01 2.15 1.75", "W 1.68 -2.86 0.15", "W 3.32 -0.03 0.15", "W -1.70 -2.86 0.15", "W 1.63 2.90 0.15", "W -1.63 2.91 0.15", "W -3.33 -0.04 0.15"]}], "run_times": ["r²SCAN+rVV10 single point in our DFT code (48 atoms): 16 s on 4 vCPUs (AMD EPYC).", "r²SCAN+rVV10 rough relaxations of the search, up to eight in turn, in our DFT code, 16 runs (48 atoms): 86 to 1,149 s each on 4 vCPUs (AMD EPYC 9755).", "relaxations with a learned potential, and not DFT (48 atoms): 4 s on one shared H100.", "r²SCAN+rVV10 single point in our DFT code, 6 runs (108 atoms): 33 to 232 s each on 16 vCPUs (AMD EPYC, AMD EPYC 9755).", "r²SCAN+rVV10 relaxation in our DFT code, 8 runs (108 atoms): 99 to 300 s each on 16 vCPUs (AMD EPYC 9755, Intel Xeon 6975P-C).", "HSE06 single point in our DFT code (108 atoms): 14 s on one H200.", "HSE06 relaxation in our DFT code, 10 runs (108 atoms): 13 to 29 s each on one H100.", "HSE06 search for a lower electronic state in our DFT code, 4 runs (108 atoms): 36 to 46 s each on one H100.", "r²SCAN+rVV10 search for a lower electronic state in our DFT code, 5 runs (108 atoms): 413 to 1,954 s each on 16 vCPUs (AMD EPYC 9755).", "screened hybrid single point in our DFT code (108 atoms): 34 s on one H200.", "screened hybrid single point with a search for a lower electronic state in our DFT code, 4 runs (108 atoms): 87 to 123 s each on one H100.", "rev-vdW-DF2 single point in our DFT code (108 atoms): 26 s on 16 vCPUs (AMD EPYC).", "rev-vdW-DF2 relaxation with a search for a lower electronic state in our DFT code, 4 runs (108 atoms): 298 to 378 s each on 16 vCPUs (AMD EPYC 9755).", "r²SCAN+rVV10 spin–orbit single point in our DFT code (108 atoms): 15 s on one H200.", "r²SCAN+rVV10 spin–orbit single point with a search for a lower electronic state in our DFT code, 4 runs (108 atoms): 37 to 71 s each on one H100."]}